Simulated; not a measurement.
{"formula": "AgInTeSe", "space_group": "R3m", "property": "surface energy and work function", "of": {"face": "(0 0 0 1)", "terminations": ["Ag, with Te at 0.74 Å beneath it as cut", "Se, with In at 0.96 Å beneath it as cut"]}, "method": {"name": "r²SCAN+rVV10 on a slab", "program": "dft", "known_error": "In our r²SCAN tests, work functions were 0.2 eV too low on average and up to 0.7 (37 faces of 16 crystals), and five elements' mean surface energies within 21% of measurement; compounds' are untested."}, "notes": ["The surface stress is rough: in our test on one face of a metal, it went from 0.8 to 1.9 N/m with the mesh and the thickness.", "The cut breaks 5.8 Ag–Se (2.71 Å) bonds per nm², for the two new faces together.", "The slab's two sides differ, so its energy and stress are their means, and any pair of numbers is in the order of the terminations.", "The slab is bare and stoichiometric. A learned potential (PET-OMat) chose its cut and starting positions, from which r²SCAN+rVV10 relaxed it, with its middle held. A reconstruction may have been missed, and no other thickness was tried.", "The values leave out spin–orbit coupling.", "The remaining notes are on the crystal's structure and ground state.", "r²SCAN+rVV10 puts Cu's and Ag's filled d levels too high, so such a compound's gap is typically 0.6 to 1.1 eV too narrow, and can close."], "caution": "Some of these results are doubtful; see the notes after them.", "structure": {"cell": {"a": 4.46, "c": 21.423}, "sites": [["Ag", "3a", 0, 0, 0], ["In", "3a", 0, 0, 0.4951], ["Te", "3a", 0, 0, 0.3678], ["Se", "3a", 0, 0, 0.8734]], "relaxed_in": "r²SCAN+rVV10", "starting_structure": "a calculated one from the Alexandria database", "slab": {"atoms": 8, "thickness_A": 14.3, "surface_cell": {"a": 4.46, "b": 4.46, "gamma": 120.0}}}, "values": {"mean_surface_energy_J_per_m2": 0.27, "work_function_eV": [4.19, 4.94], "mean_tensile_surface_stress_averaged_over_directions_N_per_m": -0.5, "outer_atoms_move_out_from_slab_middle_A": [{"Ag": -0.57}, {"Se": 0.01}]}, "ground_state": {"method": "r²SCAN+rVV10", "program": "dft", "energy_above_hull_meV_per_atom": 105, "magnetic_order": "none"}, "notes_on_the_results": {"notes": ["The atoms of so soft a crystal can stay where the learned potential left them, with forces under the limit, so the outer atoms' moves are unsure.", "The remaining notes are on the crystal's structure and ground state.", "Another structure of this formula, one from the Materials Project in space group I2_12_12_1, lies 93 meV per atom below the crystal.", "Spin–orbit coupling takes the ground state's density of states at the Fermi level from 0.23 to 0.17 per eV per atom."]}, "run_times": {"this_property": ["The learned potential PET-OMat, first guess at the structure, which DFT may not use (4 atoms): 12 s on 4 vCPUs (AMD EPYC).", "The learned potential PET-OMat, screening and relaxations of candidate slabs, 3 runs (at most 112 atoms): from 36 s (1 face) to 4.5 min (12 faces) on 16 vCPUs (AMD EPYC), summing to 6.0 min.", "r²SCAN+rVV10 relaxation in a fixed cell, 5 runs (cell with vacuum): from 11 s (8 atoms, 81 k-points, 5 steps) to 4.6 min (32 atoms, 25 k-points, 7 steps) on 16 vCPUs (Intel Xeon), summing to 14 min.", "r²SCAN+rVV10 single point, 4 runs: from 30 s (8 atoms, 169 k-points, cell with vacuum) to 2.8 min (4 atoms, 1,872 k-points) on 4 vCPUs (Intel Xeon), summing to 7.2 min.", "r²SCAN+rVV10 single point, 5 runs: from 78 s (8 atoms, 1,008 k-points) to 4.5 min (32 atoms, 56 k-points, cell with vacuum) on 16 vCPUs (Intel Xeon), summing to 13 min.", "Together these used 9.1 vCPU-hours.", "These runs were for 5 cuts of its faces together."]}}